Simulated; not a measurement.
{"formula": "La2Si2I", "space_group": "Imma", "property": "electric field gradients and quadrupole couplings", "method": {"name": "r²SCAN+rVV10", "program": "dft", "known_error": "In our tests on 74 crystals, 83 quadrupole couplings of various elements lay typically 10% from the measured ones, and within 25% four times in five, though small ones can be far off."}, "notes": ["The gradients are for atoms at rest. Vzz is the tensor's principal value of largest size. A coupling is the size of eQVzz/h, for the isotope's tabulated quadrupole moment Q (Stone, IAEA, INDC(NDS)-0833, 2021).", "Spin–orbit coupling is left out, which can move the gradients at and beside I. In our tests it moved some heavy elements' by next to nothing, and Bi's in Bi₂Se₃ by over half."], "caution": "Some of these results are doubtful; see the notes after them.", "values": {"sites": {"La": {"Vzz_1e21_V_per_m2": -5.53, "asymmetry": 0.05, "isotope": "139La", "quadrupole_coupling_size_MHz": 27.6, "highest_NQR_line_MHz": 5.9}, "Si": {"Vzz_1e21_V_per_m2": -2.15, "asymmetry": 0.89}, "I": {"Vzz_1e21_V_per_m2": -18.5, "asymmetry": 0.24, "Vzz_axis": "along c", "isotope": "127I", "quadrupole_coupling_size_MHz": 308, "highest_NQR_line_MHz": 91.5}}}, "structure": {"cell": {"a": 8.344, "b": 17.814, "c": 3.943}, "sites": [["La", "8g", 0.25, 0.0995, 0.25], ["Si", "8h", 0, 0.0385, 0.75], ["I", "4e", 0, 0.25, 0.2423]], "relaxed_in": "r²SCAN+rVV10", "starting_structure": "a calculated one from the Alexandria database"}, "ground_state": {"method": "r²SCAN+rVV10", "program": "dft", "energy_above_hull_meV_per_atom": 33, "magnetic_order": "none"}, "notes_on_the_results": {"notes": ["By Löwdin's projections, I's p orbital along the axis of Vzz holds 1.87 electrons, and the two across it 1.72 each on average. These counts move charge from anions to cations, so they compare only between sites with like neighbours, and to about 0.03 electron. In our tests an imbalance of under 0.2 electron followed the gradient poorly.", "At La and Si, a coarser mesh of k-points may change the gradient by up to a quarter, or by 0.04 × 10²¹ V/m² where it is small.", "Where the asymmetry is near 1, Vzz's sign and axis say little."]}, "run_times": {"this_property": ["r²SCAN+rVV10 single point with electric field gradients, 2 runs (10 atoms): 17 s (640 k-points) and 44 s (1,536 k-points) on 16 vCPUs (Intel Xeon).", "r²SCAN+rVV10 single point (10 atoms, 320 k-points): 21 s on 16 vCPUs (Intel Xeon).", "Together these used 22 vCPU-minutes."]}}